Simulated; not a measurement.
{"series": "Knocking the modifier's own atom off bare Al(111), along the normal (12 in the cell, or 14.5 per nm²)", "what_changes": "the modifier, and with it the site", "about": "These values are gathered from the members' own records, and the series may have further members that aren't given here. A pair of members is compared in the methods that have both. The methods disagree on it if two put it in opposite orders, each by more than any stated margin, and it's otherwise too close to tell if one is within that margin. Signs are counted likewise. A percentage is null where the mean size is within the margin. Agreement between methods doesn't show that they're right.", "quantities": [{"quantity": "the least kick that takes it off, in eV", "methods_and_checks": ["Molecular dynamics in r²SCAN in VASP, on few k-points, with each threshold found to within 3%. Where surfaces are compared, each has one site, chosen for its few bonds to the host, and beside a foreign atom if any is. It needn't be the easiest site. A group's atoms all get the same velocity, and the threshold for a recoil of just one of them could be quite different. A sample was searched again in other functionals. Three thresholds in r²SCAN were checked against electron-beam damage. A threshold's largest part is the energy to free an atom, which was checked by 24 elements' cohesive energies, without zero-point or spin–orbit terms. In r²SCAN those are a mean of 0.36 eV (6%) off, and the differences between elements 0.51 eV (25%), of which 94% have the right sign. The three thresholds meet the marks that were set beforehand, but those differences miss theirs, of 20%, so a comparison between elemental solids is rough."], "members": [{"member": "added Br: Br from atom 61, with 1 bond to Al", "note": "Its own record lists doubts.", "r²SCAN": 6.04}, {"member": "added Cl: Cl from atom 66, with 1 bond to Al", "note": "Cl₃Al leaves.", "r²SCAN": 4.14}, {"member": "added F: F from atom 60, with 1 bond to Al", "note": "Its own record lists doubts.", "r²SCAN": 8.52}, {"member": "added O: O from atom 60, with 3 bonds to Al", "r²SCAN": 10.9}]}, {"quantity": "the frozen removal energy, in eV", "methods_and_checks": ["In VASP, on few k-points. The energy to take the kicked atoms far away with every atom frozen, theirs and the slab's, as single points on the r²SCAN structure. The slab and the free atoms are each neutral, and each the lowest that a few starting spins led to. The other methods start from r²SCAN's electronic states, and only rVV10 has long-range dispersion. Nothing relaxes, so it's more than a desorption energy. It can't be measured."], "members": [{"member": "added Br: Br from atom 61, with 1 bond to Al", "note": "Its own record lists doubts.", "r²SCAN": 4.21, "r²SCAN+rVV10": 4.33, "PBEsol": 4.25, "RPBE": 3.75}, {"member": "added Cl: Cl from atom 66, with 1 bond to Al", "r²SCAN": 5.01, "r²SCAN+rVV10": 5.12, "PBEsol": 5.1, "RPBE": 4.63}, {"member": "added F: F from atom 60, with 1 bond to Al", "note": "Its own record lists doubts.", "r²SCAN": 7.05, "r²SCAN+rVV10": 7.07, "PBEsol": 7.25, "RPBE": 6.75}, {"member": "added O: O from atom 60, with 3 bonds to Al", "r²SCAN": 8.67, "r²SCAN+rVV10": 8.76, "PBEsol": 8.88, "RPBE": 7.9}], "agreement": {"margin": 0.1, "all methods": {"on_each_member's_sign": {"agree": 4, "disagree": 0}, "on_each_pair's_order": {"agree": 6, "disagree": 0}}, "r²SCAN+rVV10 against r²SCAN": {"on_each_member's_sign": {"agree": 4, "disagree": 0}, "on_each_pair's_order": {"agree": 6, "disagree": 0}, "mean_difference": 0.085, "mean_absolute_difference_as_percent_of_the_mean_size": 1.4, "mean_absolute_difference_in_changes_between_members_as_percent_of_their_mean_size": 2.1}, "PBEsol against r²SCAN": {"on_each_member's_sign": {"agree": 4, "disagree": 0}, "on_each_pair's_order": {"agree": 6, "disagree": 0}, "mean_difference": 0.135, "mean_absolute_difference_as_percent_of_the_mean_size": 2.2, "mean_absolute_difference_in_changes_between_members_as_percent_of_their_mean_size": 4.0}, "RPBE against r²SCAN": {"on_each_member's_sign": {"agree": 4, "disagree": 0}, "on_each_pair's_order": {"agree": 6, "disagree": 0}, "mean_difference": -0.477, "mean_absolute_difference_as_percent_of_the_mean_size": 7.7, "mean_absolute_difference_in_changes_between_members_as_percent_of_their_mean_size": 9.7}}}]}